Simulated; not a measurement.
{"formula": "Ba2CaWO6", "space_group": "Fm-3m", "property": "Bader charges", "method": {"name": "r²SCAN, with Bader's analysis of the density", "program": "our DFT code", "known_error": "In our tests on over 100 crystals, our DFT code's and VASP's mean charges of an element differed by 0.01 e in the median, and by about 0.3 e at most, in perchlorates, where our DFT code's match a calculation with all the electrons."}, "notes": ["A Bader charge is not an oxidation state: in a salt it's usually smaller, and in an alloy it also counts how the atoms share the space.", "Our own script averages the atoms' charges, and gives any maximum of the density on a bond between two like atoms of a non-metal or metalloid to those atoms.", "The values leave out spin–orbit coupling.", "The remaining notes are on the crystal's structure and ground state.", "In a wide-gap oxide of Ti, V, Nb, Ta, Mo or W, the gap in r²SCAN is typically 0 to 15% below the measured edge of absorption, by our tests."], "structure": {"cell": {"a": 8.405}, "sites": [["Ba", "8c", 0.25, 0.25, 0.25], ["Ca", "4a", 0, 0, 0], ["W", "4b", 0.5, 0.5, 0.5], ["O", "24e", 0.2711, 0, 0]], "relaxed_in": "r²SCAN", "starting_structure": "a calculated one from the Materials Project"}, "values": {"mean_charges_e": {"Ba": 1.61, "Ca": 1.57, "W": 3.14, "O": -1.32}, "mean_basin_volumes_Å3": {"Ba": 23.1, "Ca": 10.7, "W": 8.4, "O": 13.8}}, "ground_state": {"method": "r²SCAN", "program": "our DFT code", "energy_above_hull_meV_per_atom": 0, "magnetic_order": "none"}, "run_times": {"this_property": ["Our DFT code, r²SCAN single point with Bader charges (10 atoms, 7×7×7 k-mesh): 8 s on 4 vCPUs (AMD EPYC)."]}}